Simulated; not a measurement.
{"formula": "Ti2AuGa", "space_group": "P4/mmm", "property": "plasma frequency and Fermi velocity", "method": {"name": "r²SCAN", "program": "The DFT code and BoltzTraP2 26.3.1", "known_error": "In our tests on 28 metals, its plasma frequencies missed the measured ones by 13% in the median and were mostly too high, most of all in the magnets Fe and FeSn, at 1.7 and 2.6 times the measured."}, "notes": ["BoltzTraP2 interpolated the bands from 162 irreducible k-points. The sums over the Fermi surface are at 300 K, without spin–orbit coupling. The plasma frequency is Drude's, unscreened. All electrons are taken to have one mean free path λ, which isn't calculated. Correlations that make electrons heavier are left out.", "These are the figures of the magnetic order that is given, and can change much with that order.", "The remaining notes are on the crystal's structure and ground state.", "r²SCAN can give a metal moments that are too large, or that the real one lacks, and can choose the wrong order."], "caution": "The crystal's structure or ground state is in some doubt; see the notes after the results.", "structure": {"cell": {"a": 2.887, "c": 7.811}, "sites": [["Ti", "2g", 0, 0, 0.2566], ["Au", "1c", 0.5, 0.5, 0], ["Ga", "1d", 0.5, 0.5, 0.5]], "relaxed_in": "r²SCAN", "starting_structure": "a calculated one from the Alexandria database"}, "values": {"plasma_frequency_eV": 4.26, "rms_fermi_velocity_1e5_m_per_s": 4.57, "resistivity_times_mean_free_path_1e-16_ohm_m2": 13.4, "lowest_plasma_frequency_eV": 2.76, "highest_plasma_frequency_eV": 4.84, "resistivity_times_mean_free_path_along_best_axis_1e-16_ohm_m2": 10.2, "resistivity_times_mean_free_path_along_worst_axis_1e-16_ohm_m2": 34.9}, "ground_state": {"method": "r²SCAN", "program": "dft", "energy_above_hull_meV_per_atom": 20, "magnetic_order": "antiferromagnetic", "kind_of_order_is_decided_in_this_method": false}, "notes_on_the_results": {"notes": ["The plasma frequency is 4.84 eV in the ab plane and 2.76 along c, with a root mean square of 4.26. On their own k-mesh, these sums have 0.54 states per eV and atom at the Fermi level.", "The resistivity times λ is 10.2 × 10⁻¹⁶ Ω m² in the ab plane and 34.9 along c, with a harmonic mean of 13.4.", "The remaining notes are on the crystal's structure and ground state.", "The magnetic order is undecided, since the lowest states are too close to rank with confidence."]}, "run_times": {"this_property": ["r²SCAN single point with band energies, 3 runs (8 atoms, 1,536 k-points, spin-polarised): from 22 s (bands at 70 k-points) to 37 s (bands at 320 k-points) on 16 vCPUs (AMD EPYC), summing to 87 s.", "BoltzTraP2, band interpolation and Boltzmann transport, 2 runs (8 atoms, 14 bands): 13 s (162 irreducible k-points) and 14 s (70 irreducible k-points) on 4 vCPUs (AMD EPYC).", "Together these used 25 vCPU-minutes."]}}